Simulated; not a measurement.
{"formula": "MgCdTe2", "space_group": "P-4m2", "property": "quasiparticle band gap", "method": {"name": "G₀W₀ from r²SCAN, without phonons or spin–orbit coupling, but for the values that name the coupling", "program": "dft", "known_error": "In our tests on 16 semiconductors with heavy atoms, none an oxide, G₀W₀ from r²SCAN missed the measured band gap by 0.2 eV on average without spin–orbit coupling, and by 0.13 with it."}, "notes": ["For the gap with spin–orbit coupling, each band edge is moved as the coupling moves it in r²SCAN.", "The DFT code gives the quasiparticle levels, and our own scripts extrapolate them in plane waves and k-points and interpolate them onto a denser mesh of k-points."], "values": {"band_gap_eV": 2.85, "gap_type": "direct", "valence_top_at": "Γ", "conduction_bottom_at": "Γ", "least_direct_gap_eV": 2.85, "numerical_error_eV": 0.06, "quasiparticle_weight_at_valence_top": 0.78, "quasiparticle_weight_at_conduction_bottom": 0.8, "gap_between_the_same_states_in_r²SCAN_eV": 2.06, "gap_between_the_same_states_with_bare_exchange_eV": 7.5, "band_gap_with_spin_orbit_eV": 2.59, "least_direct_gap_with_spin_orbit_eV": 2.59}, "structure": {"cell": {"a": 4.589, "c": 6.454}, "sites": [["Mg", "1a", 0, 0, 0], ["Cd", "1c", 0.5, 0.5, 0.5], ["Te", "2g", 0, 0.5, 0.2445]], "relaxed_in": "r²SCAN+rVV10", "starting_structure": "a calculated one from the Materials Project"}, "ground_state": {"method": "r²SCAN+rVV10", "program": "dft", "energy_above_hull_meV_per_atom": 3, "band_gap_eV": 2.01, "band_gap_with_spin_orbit_eV": 1.76, "magnetic_order": "none"}, "notes_on_the_results": {"notes": ["G₀W₀ starts from r²SCAN without rVV10, whose gap on this structure is 2.06 eV.", "On 64 k-points, with the screening and the empty bands cut off at 100 eV, G₀W₀'s gap is an unconverged 2.74 eV. Extrapolating the mesh, from 32 and 64 points, changes that by +0.04 eV. Extrapolating the basis, by runs with harder PAW files and cutoffs of up to 260 eV on a coarser mesh, and by a remainder that is fitted to higher cutoffs in small cells, changes it by +0.07 eV. The numerical error is about ±0.06 eV, mostly from the basis."]}, "run_times": {"this_property": ["G₀W₀@r²SCAN quasiparticle energies with their ground state, 6 runs (4 atoms): from 7 s (4 k-points, 340 bands, 100 eV screening cutoff) to 51 s (64 k-points, 340 bands, 100 eV screening cutoff) on 4 vCPUs (Intel Xeon), summing to 2.6 min.", "r²SCAN+rVV10 single point with band energies (4 atoms, 64 k-points, bands at 11 k-points): 5 s on 4 vCPUs (Intel Xeon 6975P-C).", "r²SCAN single point, 2 runs (4 atoms): 6 s (64 k-points) and 6 s (256 k-points) on 4 vCPUs (AMD EPYC).", "r²SCAN single point with band energies, 2 runs (4 atoms, 64 k-points): 6 s (bands at 3 k-points) and 9 s (bands at 66 k-points) on 4 vCPUs (AMD EPYC).", "r²SCAN+SOC single point with band energies (4 atoms, 64 k-points, with a search for the band edges over many further k-points): 14 s on 4 vCPUs (Intel Xeon 6975P-C).", "Together these used 13 vCPU-minutes."]}}